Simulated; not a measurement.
{"formula": "C10H6ClNO2", "space_group": "P2_1/c", "property": "orbital make-up of the electronic states", "method": {"name": "r²SCAN+rVV10, with Löwdin's projections of the states", "program": "our DFT code", "known_error": "In our tests on 61 crystals, our DFT code and VASP agreed within 0.05 eV on a centre and 1 point on a share nine times in ten, but another choice of orbitals often changes a share by 10 to 60% of itself, and typically moves a centre by 0.1 eV, or by 0.3 for an early metal's d and 0.7 for a metal's p."}, "notes": ["Our DFT code projects the states on free atoms' orbitals, made orthogonal by Löwdin's method, and our own script averages over energy, so counts and shares are approximate.", "A shell's centre is the mean energy of the middle 80% of its filled states, over all its element's atoms, and its marks are the means around their 10% and 90% points. Its count includes its share of the bonds, so a formally empty shell has one too.", "Energies are from the valence-band top, and states are counted down to −12 eV. A shell may have gaps between its marks, so its centre is a mean and needn't be a level. Weight in a distant band can pull a mark far out, and the centre too.", "The shares of the highest filled and the lowest empty state are means over any states that are degenerate with them. Those within 0.3 eV can differ, since a flatter band nearby can outweigh that state.", "The rest of the states lies in shells that aren't named, such as most elements' outer s, or in no orbital, as between the atoms.", "The remaining notes are on the crystal's structure and ground state.", "In a crystal of molecules, the gap in r²SCAN+rVV10 was typically 35 to 45% narrower than by G₀W₀ in our tests."], "caution": "Some of these results are doubtful; see the notes after them.", "values": {"filled_shells": {"C 2p": {"electrons_per_atom": 2.7, "centre_eV": -4.93, "lower_mark_eV": -9.9, "upper_mark_eV": -0.9}, "H 1s": {"electrons_per_atom": 0.7, "centre_eV": -5.94, "lower_mark_eV": -10.0, "upper_mark_eV": -2.6}, "O 2p": {"electrons_per_atom": 4.3, "centre_eV": -4.53, "lower_mark_eV": -8.6, "upper_mark_eV": -0.8}, "N 2p": {"electrons_per_atom": 3.3, "centre_eV": -3.69, "lower_mark_eV": -9.4, "upper_mark_eV": -1.0}, "Cl 3p": {"electrons_per_atom": 5.1, "centre_eV": -2.82, "lower_mark_eV": -6.1, "upper_mark_eV": -1.1}}, "shares_within_0.3_eV_of_the_valence_band_top_percent": {"C 2p": 67, "Cl 3p": 18, "N 2p": 9, "O 2p": 5, "the rest": 1}, "shares_within_0.3_eV_of_the_conduction_band_bottom_percent": {"C 2p": 53, "O 2p": 29, "N 2p": 15, "the rest": 3}, "shares_of_the_highest_filled_state_percent": {"C 2p": 63, "Cl 3p": 18, "N 2p": 12, "O 2p": 6, "the rest": 1}, "shares_of_the_lowest_empty_state_percent": {"C 2p": 53, "O 2p": 29, "N 2p": 14, "the rest": 3}}, "structure": {"cell": {"a": 3.796, "b": 9.1, "c": 24.842, "beta": 96.7}, "sites": [["C", "4e", 0.0144, 0.2005, 0.1297], ["C", "4e", 0.0353, 0.1567, 0.6097], ["C", "4e", 0.1094, 0.082, 0.0986], ["C", "4e", 0.1018, 0.6747, 0.3172], ["C", "4e", 0.1458, 0.1324, 0.5591], ["C", "4e", 0.219, 0.1054, 0.0481], ["C", "4e", 0.2322, 0.2481, 0.0285], ["C", "4e", 0.2562, 0.7248, 0.783], ["C", "4e", 0.3092, 0.6935, 0.2387], ["C", "4e", 0.4649, 0.7285, 0.1892], ["H", "4e", 0.0339, 0.5631, 0.8667], ["H", "4e", 0.0917, 0.5293, 0.6135], ["H", "4e", 0.1647, 0.0216, 0.5439], ["H", "4e", 0.2895, 0.0131, 0.0242], ["H", "4e", 0.3245, 0.6112, 0.7906], ["H", "4e", 0.5288, 0.6544, 0.6845], ["O", "4e", 0.197, 0.5543, 0.2448], ["O", "4e", 0.4764, 0.1359, 0.3439], ["N", "4e", 0.0637, 0.5437, 0.2942], ["Cl", "4e", 0.3511, 0.2232, 0.4639]], "relaxed_in": "r²SCAN+rVV10", "starting_structure": "a measured one from the Crystallography Open Database"}, "ground_state": {"method": "r²SCAN+rVV10", "program": "our DFT code", "energy_above_hull_meV_per_atom": 398, "magnetic_order": "none"}, "notes_on_the_results": {"notes": ["What a shell has below the lowest energy that is counted, as in the 2s bands of N, O and F, is left out, so its count can be short. That limit may run through a band here, so the marks and centres of H 1s may depend on it.", "The remaining notes are on the crystal's structure and ground state.", "Its volume ends 8% smaller than in the measured structure from which it began. The calculation leaves out thermal and zero-point expansion."]}, "run_times": {"this_property": ["Our DFT code, r²SCAN+rVV10 single point with density of states (80 atoms, 63 k-points, 270-point k-mesh for the density of states): 3.7 min on 16 vCPUs (Intel Xeon)."]}}